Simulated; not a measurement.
{"material": "amorphous SiO₂/largely crystalline HfO₂ with an oxide layer of 75% Zr and 25% Hg", "family": "dipole layers between amorphous silica and largely crystalline hafnia", "design": {"dopant": "Zr", "codopant": "Hg", "share": 25}, "added_cations_1e14_per_cm2": {"Hg": 1.81, "Zr": 5.44}, "method": "Learned potentials made this structure. NEP89 quenched the two films, and PET-MAD relaxed them, and then, with every mass set to 25 u, melted the middle of the stack at 5000 K, held it at 3200 K for 4.5 ps, cooled it to 1400 K in 9 ps and then to 100 K, and relaxed it. r²SCAN at 500 eV (PAW, Γ point, dipole correction) then relaxed it for up to 12 steps, towards 0.12 eV/Å. Atoms tagged 0 stayed where the potentials put them, and those tagged 2 moved as one body. The undoped stacks' and crystalline oxides' values were calculated beforehand in the DFT code, with the same PAW files. A threshold shift is the vacuum step of a blank, which is the same stack with a layer of HfO₂, less this stack's.", "check_against_measurements": "This method missed its check: for six elements, differences between mean shifts were 0.32 V off, where 0.25 was allowed and predicting no change gives 0.44. That supports a large change's direction, and not its size. The other quantities are unchecked. No measured shift was compared for Hg. No measured shift was compared for Zr.", "limits": "There is no silicon channel, gate metal or fixed charge, and the layer was put at the interface by hand. The potentials have no explicit long-range electrostatics. PET-MAD's energies favour large dipoles more than r²SCAN's do, so it probably exaggerates differences between layers. The slab's free faces can set its gap. The melt's height is fixed by an assumed volume for each oxide, which the added thickness mostly repeats.", "note": "This is one small glass. Its step scatters from glass to glass by 0.6 to 1.2 V, depending on the layer, so only the mean of many is a prediction. A state's shares are as the DFT code divides it among the atoms, and another division would give other shares.", "zero_of_the_shifts": "The blank only adds HfO₂ to HfO₂, which should shift nothing, yet its vacuum step lies 0.26 ± 0.05 V from that of the stack with no layer, for an unknown cause. So the zero of these shifts is unsure by about that much, and those from the blank were mostly more negative than the measured ones.", "threshold_shift_of_all_cells_V": {"mean": -0.465, "standard_error": 0.078, "cells": 104, "mean_from_the_stack_with_no_layer": -0.166}, "r2SCAN": {"vacuum_step_hafnia_less_silica_eV": -2.62, "slab_gap_eV": 1.521, "highest_filled_state_shares": {"Si": 0.01, "O": 0.93, "Hf": 0.04, "Zr": 0.02, "Hg": 0.0}, "lowest_empty_state_shares": {"Si": 0.01, "O": 0.41, "Hf": 0.01, "Zr": 0.03, "Hg": 0.55}, "threshold_shift_V": 0.687, "largest_force_left_eV_per_angstrom": 0.095, "dopants": {"Hg": {"effective_coordination_number": 2.33, "oxygen_bond_angstrom": 2.121, "share_of_its_oxygens_on_Si": 0.25, "share_of_its_oxygens_on_Hf": 0.25}, "Zr": {"effective_coordination_number": 5.06, "oxygen_bond_angstrom": 2.084, "share_of_its_oxygens_on_Si": 0.33, "share_of_its_oxygens_on_Hf": 0.54}}, "Si_O_Si_bridges": 44, "oxygens_on_one_Si": 8, "O_O_bonds": 0}, "structure_from_the_learned_potentials": {"cell_angstrom": [10.5, 10.5, 29.0], "elements": "Si O O O O Si Si O O O Si O Si O O Si Si O Si Si O O O O O O O Si O O Si O O O O O O O Si O Si Si O O Si O Si O O O O Si O O O O Si O O O Si O O Si O O Si O O Si Si Si O Hf Hf O O O O O O O O Hf O Hf O O O O O Hf O Hf O Hf O O O O O Hf Hf O O Hf Hf O O O O O Hf Hf O O O O Hf Hf O O O O Hf Hf O O O O Hf Hf O O Hf Hf O Hf Hf O O O Hf O O O O Zr O O Zr O O Zr O O Zr Zr O O Hg O O O Zr Hg", "tags": "0000010110110111001010101011001011000011011001010110110111100001101001002212221211111122212121211221211122121112221111221221121112222221122122111111111111111111111111", "positions_angstrom": [[2.89, 8.423, 5.627], [7.888, 6.806, 5.975], [8.286, 2.009, 6.953], [9.665, 8.575, 5.479], [4.387, 8.602, 5.051], [7.168, 3.872, 16.562], [6.776, 9.222, 8.508], [2.806, 1.974, 10.352], [0.505, 4.912, 12.455], [8.072, 8.752, 7.644], [1.966, 1.072, 11.45], [9.657, 3.57, 9.746], [1.938, 3.24, 6.694], [7.199, 0.139, 9.095], [0.346, 6.636, 14.311], [9.293, 5.178, 9.676], [1.843, 8.073, 8.168], [3.144, 2.26, 6.214], [10.001, 5.475, 13.6], [1.388, 6.0, 6.169], [5.986, 2.053, 10.401], [4.971, 0.527, 5.462], [2.112, 9.936, 11.375], [1.742, 9.541, 5.269], [7.984, 5.591, 10.548], [8.966, 5.626, 8.163], [0.081, 6.048, 10.187], [7.42, 6.12, 11.985], [0.643, 9.047, 7.627], [0.4, 2.81, 6.39], [9.868, 1.953, 9.948], [2.182, 4.626, 5.931], [4.302, 8.494, 11.558], [6.22, 3.884, 17.956], [7.006, 9.18, 5.216], [5.868, 2.868, 5.906], [1.496, 6.551, 7.7], [10.315, 5.756, 5.871], [2.704, 8.446, 11.17], [6.175, 8.322, 9.686], [8.16, 8.385, 6.05], [7.048, 0.846, 10.52], [6.853, 6.288, 18.365], [10.125, 0.452, 5.999], [8.85, 5.644, 6.54], [2.298, 4.67, 10.657], [0.329, 9.528, 6.089], [2.404, 8.159, 9.624], [4.987, 1.571, 7.965], [6.882, 8.802, 18.35], [1.995, 7.11, 11.824], [9.874, 1.693, 6.971], [0.459, 1.502, 11.033], [4.073, 0.739, 15.732], [2.157, 7.042, 5.191], [8.523, 1.435, 10.742], [5.891, 8.671, 11.25], [4.319, 3.802, 9.365], [6.426, 10.226, 11.572], [5.635, 9.435, 7.381], [4.702, 1.822, 6.373], [6.578, 3.609, 8.267], [3.113, 8.473, 7.244], [1.252, 5.733, 11.281], [2.41, 1.419, 12.932], [1.97, 3.516, 8.279], [2.78, 3.471, 9.695], [10.328, 1.296, 8.456], [8.047, 4.34, 6.076], [5.458, 2.735, 9.031], [7.188, 3.207, 6.798], [5.518, 9.542, 5.768], [3.511, 2.094, 22.121], [0.01, 0.624, 23.514], [0.338, 0.552, 16.448], [7.006, 2.093, 22.125], [5.255, 4.581, 23.891], [5.261, 7.022, 23.942], [3.762, 6.128, 18.218], [5.262, 9.83, 23.887], [8.908, 0.797, 20.178], [3.442, 3.543, 18.274], [8.608, 4.015, 17.284], [7.207, 10.143, 19.847], [0.632, 1.882, 14.822], [0.03, 9.971, 19.683], [0.007, 4.621, 21.934], [0.005, 7.345, 22.129], [0.015, 9.872, 21.93], [8.564, 3.468, 20.123], [1.763, 9.828, 23.885], [1.917, 7.317, 18.572], [3.508, 4.622, 21.935], [3.631, 4.792, 19.885], [0.008, 2.096, 22.128], [0.089, 4.66, 19.697], [1.848, 2.058, 16.8], [3.508, 7.342, 22.131], [8.756, 4.581, 23.889], [6.208, 5.207, 12.488], [7.012, 7.341, 22.122], [2.031, 2.05, 18.819], [8.524, 7.491, 18.377], [1.888, 3.477, 20.323], [1.762, 1.769, 23.937], [3.511, 0.623, 23.512], [6.947, 4.779, 19.778], [8.754, 7.025, 23.949], [1.814, 4.17, 15.136], [9.348, 1.879, 16.493], [1.483, 10.453, 18.131], [3.514, 9.867, 21.93], [7.009, 5.875, 23.518], [8.757, 3.211, 22.416], [5.288, 3.563, 20.314], [6.727, 1.23, 18.662], [3.59, 8.61, 18.432], [0.379, 9.499, 15.285], [7.007, 0.626, 23.516], [8.758, 8.461, 22.413], [3.935, 1.052, 18.806], [1.756, 4.577, 23.89], [8.762, 9.834, 23.882], [8.804, 7.31, 16.465], [8.672, 1.978, 18.457], [1.758, 8.458, 22.413], [9.443, 0.023, 17.987], [8.768, 8.721, 20.191], [1.657, 0.746, 20.368], [5.256, 1.774, 23.944], [5.257, 3.213, 22.416], [5.261, 8.459, 22.415], [1.752, 7.02, 23.943], [7.009, 9.871, 21.933], [0.004, 5.873, 23.519], [5.304, 7.512, 18.866], [1.751, 5.917, 19.987], [1.759, 3.211, 22.414], [3.505, 5.873, 23.521], [5.254, 6.141, 20.31], [8.756, 1.774, 23.943], [7.009, 4.619, 21.934], [3.27, 10.003, 19.874], [2.215, 7.531, 16.466], [6.771, 4.865, 15.395], [6.693, 2.322, 16.143], [0.114, 2.896, 18.588], [5.01, 2.232, 17.494], [9.555, 4.338, 14.639], [5.259, 9.06, 20.302], [5.236, 4.699, 14.138], [8.683, 6.145, 12.968], [0.082, 8.075, 18.26], [3.025, 5.13, 16.433], [4.032, 6.003, 14.975], [4.238, 3.498, 15.932], [0.142, 7.675, 15.912], [2.627, 2.31, 14.702], [6.831, 7.653, 12.048], [0.991, 5.34, 17.514], [5.763, 1.401, 14.154], [1.722, 8.627, 20.25], [4.436, 2.986, 13.442], [9.042, 5.924, 19.591], [0.019, 3.551, 16.14], [3.235, 9.349, 16.015]]}, "structure_after_r2SCAN": {"cell_angstrom": [10.5, 10.5, 29.0], "elements": "Si O O O O Si Si O O O Si O Si O O Si Si O Si Si O O O O O O O Si O O Si O O O O O O O Si O Si Si O O Si O Si O O O O Si O O O O Si O O O Si O O Si O O Si O O Si Si Si O Hf Hf O O O O O O O O Hf O Hf O O O O O Hf O Hf O Hf O O O O O Hf Hf O O Hf Hf O O O O O Hf Hf O O O O Hf Hf O O O O Hf Hf O O O O Hf Hf O O Hf Hf O Hf Hf O O O Hf O O O O Zr O O Zr O O Zr O O Zr Zr O O Hg O O O Zr Hg", "tags": "0000010110110111001010101011001011000011011001010110110111100001101001002212221211111122212121211221211122121112221111221221121112222221122122111111111111111111111111", "positions_angstrom": [[2.89, 8.423, 5.627], [7.888, 6.806, 5.975], [8.286, 2.009, 6.953], [9.665, 8.575, 5.479], [4.387, 8.602, 5.051], [7.198, 4.039, 16.849], [6.776, 9.222, 8.508], [2.797, 2.044, 10.426], [0.585, 5.0, 12.547], [8.072, 8.752, 7.644], [1.964, 1.155, 11.531], [9.672, 3.573, 9.752], [1.938, 3.24, 6.694], [7.186, 0.147, 9.078], [0.276, 6.699, 14.451], [9.273, 5.17, 9.684], [1.843, 8.073, 8.168], [3.144, 2.26, 6.214], [10.035, 5.502, 13.676], [1.388, 6.0, 6.169], [5.979, 2.038, 10.4], [4.971, 0.527, 5.462], [2.196, 10.018, 11.516], [1.742, 9.541, 5.269], [7.962, 5.53, 10.593], [8.966, 5.626, 8.163], [0.03, 6.062, 10.243], [7.431, 6.085, 12.031], [0.643, 9.047, 7.627], [0.4, 2.81, 6.39], [9.871, 1.951, 9.945], [2.182, 4.626, 5.931], [4.318, 8.493, 11.509], [6.282, 4.056, 18.265], [7.006, 9.18, 5.216], [5.868, 2.868, 5.906], [1.496, 6.551, 7.7], [10.315, 5.756, 5.871], [2.709, 8.514, 11.178], [6.208, 8.291, 9.674], [8.16, 8.385, 6.05], [7.049, 0.834, 10.509], [6.819, 6.455, 18.713], [10.125, 0.452, 5.999], [8.85, 5.644, 6.54], [2.276, 4.73, 10.632], [0.329, 9.528, 6.089], [2.328, 8.289, 9.641], [4.987, 1.571, 7.965], [6.854, 8.965, 18.665], [1.986, 7.173, 11.813], [9.874, 1.693, 6.971], [0.452, 1.502, 11.052], [3.993, 0.91, 15.952], [2.157, 7.042, 5.191], [8.521, 1.435, 10.725], [5.916, 8.65, 11.228], [4.321, 3.807, 9.375], [6.465, 10.186, 11.542], [5.635, 9.435, 7.381], [4.702, 1.822, 6.373], [6.578, 3.609, 8.267], [3.113, 8.473, 7.244], [1.245, 5.786, 11.294], [2.346, 1.608, 13.019], [1.97, 3.516, 8.279], [2.773, 3.508, 9.697], [10.328, 1.296, 8.456], [8.047, 4.34, 6.076], [5.457, 2.733, 9.03], [7.188, 3.207, 6.798], [5.518, 9.542, 5.768], [3.457, 2.26, 22.446], [-0.043, 0.79, 23.839], [0.313, 0.588, 16.743], [6.953, 2.259, 22.45], [5.202, 4.747, 24.216], [5.208, 7.188, 24.266], [3.742, 6.263, 18.472], [5.209, 9.996, 24.212], [8.888, 0.974, 20.475], [3.364, 3.7, 18.582], [8.668, 4.186, 17.47], [7.176, 10.301, 20.165], [0.664, 1.796, 15.059], [-0.008, 10.11, 20.011], [-0.046, 4.788, 22.259], [-0.049, 7.511, 22.453], [-0.038, 10.039, 22.254], [8.518, 3.643, 20.467], [1.71, 9.994, 24.21], [1.9, 7.512, 18.782], [3.454, 4.788, 22.26], [3.542, 4.957, 20.175], [-0.045, 2.262, 22.452], [-0.045, 4.765, 20.149], [1.718, 2.228, 17.104], [3.455, 7.509, 22.456], [8.703, 4.747, 24.214], [6.244, 5.19, 12.653], [6.959, 7.507, 22.447], [1.95, 2.215, 19.112], [8.501, 7.658, 18.664], [1.842, 3.625, 20.664], [1.709, 1.935, 24.262], [3.458, 0.789, 23.837], [6.88, 4.956, 20.113], [8.701, 7.192, 24.274], [1.887, 4.168, 15.317], [9.378, 1.99, 16.778], [1.443, 10.596, 18.458], [3.461, 10.034, 22.255], [6.955, 6.041, 23.843], [8.703, 3.377, 22.741], [5.224, 3.726, 20.598], [6.691, 1.418, 19.032], [3.565, 8.784, 18.737], [0.356, 9.449, 15.716], [6.954, 0.792, 23.841], [8.705, 8.627, 22.738], [3.87, 1.229, 19.104], [1.703, 4.744, 24.214], [8.709, 10.0, 24.206], [8.783, 7.358, 16.774], [8.655, 2.111, 18.734], [1.704, 8.625, 22.738], [9.379, 0.153, 18.306], [8.729, 8.884, 20.523], [1.607, 0.905, 20.678], [5.203, 1.94, 24.269], [5.204, 3.379, 22.741], [5.208, 8.625, 22.74], [1.699, 7.186, 24.268], [6.956, 10.037, 22.258], [-0.05, 6.04, 23.844], [5.261, 7.673, 19.177], [1.634, 6.019, 20.096], [1.706, 3.377, 22.739], [3.452, 6.039, 23.846], [5.172, 6.305, 20.621], [8.703, 1.94, 24.268], [6.956, 4.785, 22.259], [3.224, 10.168, 20.185], [2.294, 7.736, 16.686], [6.775, 4.927, 15.609], [6.771, 2.421, 16.57], [0.059, 3.126, 18.913], [4.972, 2.457, 17.885], [9.65, 4.325, 14.713], [5.22, 9.22, 20.619], [5.255, 4.808, 14.318], [8.701, 6.112, 13.015], [0.05, 8.216, 18.565], [3.016, 5.315, 16.588], [4.011, 6.112, 15.093], [4.318, 3.652, 16.26], [0.14, 7.549, 16.171], [2.603, 2.303, 14.875], [6.821, 7.606, 12.045], [1.014, 5.708, 17.35], [5.903, 1.813, 14.684], [1.701, 8.766, 20.557], [4.502, 3.018, 13.7], [9.007, 6.09, 19.892], [0.039, 3.616, 16.304], [3.199, 9.537, 16.229]]}, "run_times": ["melt and quench of 2 cells with the learned potential PET-MAD, 64 runs (166 atoms): 2,075 to 6,027 s each on 4 vCPUs (AMD EPYC, Intel Xeon).", "r²SCAN relaxation, 120 runs (166 atoms): 161 to 1,134 s each on 16 vCPUs (AMD EPYC, Intel Xeon).", "HSE06 single point, 3 runs (166 atoms): 475 to 554 s each on 16 vCPUs (AMD EPYC)."]}